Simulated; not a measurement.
{"formula": "C13H16N4O5", "space_group": "Cc", "property": "effective masses", "method": {"name": "r²SCAN+rVV10 without spin–orbit coupling or phonons, as the bare bands' conductivity masses, averaged over each edge's carriers at 300 K", "program": "The DFT code and BoltzTraP2 26.3.1"}, "notes": ["A carrier's mass is the harmonic mean over directions.", "The distance to the next band is the least at one k-point, among the states within 0.1 eV of the edge.", "A density-of-states mass gives the effective density of states at 300 K, and can lie under the conductivity mass where a band isn't parabolic.", "Values are capped at 50 mₑ. A heavier mass is only rough, and the interpolation's noise can make it far too light.", "Coordinates of k are in the reciprocal axes of the conventional cell.", "The remaining notes are on the crystal's structure and ground state.", "In a crystal of molecules, the gap in r²SCAN+rVV10 was typically 35 to 45% narrower than by G₀W₀ in our tests."], "caution": "Some of these results are doubtful; see the notes after them.", "structure": {"cell": {"a": 10.885, "b": 8.611, "c": 14.327, "beta": 108.21}, "sites": [["C", "4a", 0, 0.0198, 0], ["C", "4a", 0.037, 0.241, 0.2268], ["C", "4a", 0.0529, 0.3587, 0.2967], ["C", "4a", 0.1124, 0.1083, 0.2522], ["C", "4a", 0.1416, 0.3426, 0.3902], ["C", "4a", 0.2016, 0.0888, 0.345], ["C", "4a", 0.2042, 0.2636, 0.7186], ["C", "4a", 0.2156, 0.2073, 0.4142], ["C", "4a", 0.2547, 0.3086, 0.0889], ["C", "4a", 0.282, 0.4704, 0.2052], ["C", "4a", 0.3533, 0.3971, 0.8569], ["C", "4a", 0.3648, 0.348, 0.2431], ["C", "4a", 0.4436, 0.3422, 0.3425], ["H", "4a", 0.0007, 0.4323, 0.8226], ["H", "4a", 0.0285, 0.1373, 0.0244], ["H", "4a", 0.0428, 0.4843, 0.5572], ["H", "4a", 0.0851, 0.0545, 0.5135], ["H", "4a", 0.1012, 0.0174, 0.1979], ["H", "4a", 0.1373, 0.2362, 0.759], ["H", "4a", 0.1549, 0.4335, 0.4449], ["H", "4a", 0.1525, 0.2864, 0.6418], ["H", "4a", 0.2209, 0.254, 0.0176], ["H", "4a", 0.2595, -0.0158, 0.3638], ["H", "4a", 0.2712, 0.1671, 0.7246], ["H", "4a", 0.353, 0.1012, 0.5128], ["H", "4a", 0.3926, 0.1437, 0.1649], ["H", "4a", 0.4384, 0.1318, -0.008], ["H", "4a", 0.4362, 0.4739, 0.0385], ["H", "4a", 0.4663, 0.2452, 0.6549], ["O", "4a", 0.0188, 0.2635, 0.8836], ["O", "4a", 0.2993, 0.1965, 0.5062], ["O", "4a", 0.3523, 0.2825, 0.9077], ["O", "4a", 0.4524, 0.0501, 0.0412], ["O", "4a", 0.4788, 0.0124, 0.7702], ["N", "4a", 0.2128, 0.4458, 0.1099], ["N", "4a", 0.2772, 0.4026, 0.7604], ["N", "4a", 0.3454, 0.2459, 0.1657], ["N", "4a", 0.4291, 0.474, 0.3951]], "relaxed_in": "r²SCAN+rVV10", "starting_structure": "a measured one from the Crystallography Open Database"}, "values": {"electron_mass_mₑ": 34, "electron_masses_by_direction_mₑ": {"at 8° from [101]": 22, "at 8° from [10−1]": 33, "along b": "over 50"}, "electron_density_of_states_mass_mₑ": 18, "effective_density_of_conduction_states_at_300_K_per_cm3": 1.9e+21, "conduction_bottom_at": "zone-boundary point k = (0.5, 0.5, 0)", "distance_to_the_next_conduction_band_eV": 0.0, "hole_mass_mₑ": 12, "hole_masses_by_direction_mₑ": {"at 3° from a": 6.9, "along b": 12, "at 3° from the normal to the ab plane": "over 50"}, "hole_density_of_states_mass_mₑ": 8.9, "effective_density_of_valence_states_at_300_K_per_cm3": 6.7e+20, "valence_top_at": "Γ", "distance_to_the_next_valence_band_eV": 0.0}, "ground_state": {"method": "r²SCAN+rVV10", "program": "dft", "energy_above_hull_meV_per_atom": 166, "magnetic_order": "none"}, "notes_on_the_results": {"notes": ["The conduction band comes within 0.02 eV of its bottom at Γ too.", "Electrons, whose edge lies at the zone-boundary point k = (0.5, 0.5, 0): 22.4 mₑ at 8° from [101], 32.8 at 8° from [10−1] and 80 along b, with a harmonic mean of 34.2. Their band comes within 0.02 eV of that edge at Γ, where the gap counts as direct. Their density-of-states mass, with all bands and valleys, is 18.2 mₑ. At the edge's own wavevector, the next band lies 0.08 eV higher. Among the states within 0.1 eV of the edge, that vertical distance falls to zero.", "Holes, whose edge lies at Γ: 6.88 mₑ at 3° from a, 11.6 along b and 69 at 3° from the normal to the ab plane, with a harmonic mean of 12.2. Their density-of-states mass, with all bands and valleys, is 8.94 mₑ. At the edge's own wavevector, the next band lies 0.03 eV lower. Among the states within 0.1 eV of the edge, that vertical distance falls to zero.", "A check of the slopes at some points suggests that the interpolation makes the electrons about 13% too heavy."], "on_the_method": {"known_error": "We have no test on crystals of molecules or on bands as narrow as its electrons' and holes', whose masses depend strongly on the functional, and whose real carriers often hop as small polarons."}}, "run_times": {"this_property": ["r²SCAN+rVV10 single point with band energies, 5 runs (76 atoms, 16 k-points): from 31 s (bands at 25 k-points) to 5.7 min (bands at 320 k-points) on 16 vCPUs (Intel Xeon), summing to 13 min.", "BoltzTraP2, band interpolation and Boltzmann transport (76 atoms, 4 bands, 154 irreducible k-points): 2 s on 4 vCPUs (AMD EPYC).", "Together these used 3.5 vCPU-hours."]}}